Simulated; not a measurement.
{"formula": "Nb4CuSi", "space_group": "P4/mcc", "property": "surface energy and work function", "of": {"face": "(0 0 1)", "terminations": ["Cu (out of CuSi), with 4 Nb at 1.26 Å beneath it as cut", "Si (out of CuSi), with 4 Nb at 1.26 Å beneath it as cut"]}, "method": {"name": "r²SCAN on a slab", "program": "dft", "known_error": "In our r²SCAN tests, work functions were 0.2 eV too low on average and up to 0.7 (37 faces of 16 crystals), and five elements' mean surface energies within 21% of measurement; compounds' are untested."}, "notes": ["The surface stress is rough: in our test on one face of a metal, it went from 0.8 to 1.9 N/m with the mesh and the thickness.", "The cut shares one plane's atoms unevenly between the two sides, and a face that ends in a whole plane can have very different values.", "The slab's two sides differ, so its energy and stress are their means, and any pair of numbers is in the order of the terminations.", "The slab is bare and stoichiometric. A learned potential (PET-OMat) chose its cut and starting positions, from which r²SCAN relaxed it, with its middle held. A reconstruction may have been missed, and no other thickness was tried."], "structure": {"cell": {"a": 6.21, "c": 5.029}, "sites": [["Nb", "8m", 0.1591, 0.3417, 0], ["Cu", "2a", 0, 0, 0.25], ["Si", "2c", 0.5, 0.5, 0.25]], "relaxed_in": "r²SCAN", "starting_structure": "a calculated one from the Materials Project", "slab": {"atoms": 36, "thickness_A": 15.1, "surface_cell": {"a": 6.21, "b": 6.21, "gamma": 90.0}}}, "values": {"mean_surface_energy_J_per_m2": 2.55, "work_function_eV": [4.59, 4.45], "mean_tensile_surface_stress_averaged_over_directions_N_per_m": 2.6, "outer_atoms_move_out_from_slab_middle_A": [{"Cu": 0.04}, {"Si": -0.14}]}, "ground_state": {"method": "r²SCAN", "program": "dft", "energy_above_hull_meV_per_atom": 52, "magnetic_order": "none"}, "notes_on_the_results": {"notes": ["The cut breaks 31.1 Nb–Nb (2.98 to 3.20 Å), 10.4 Nb–Cu (2.66 Å), 10.4 Nb–Si (2.65 Å), 2.6 Cu–Cu (2.51 Å) and 2.6 Si–Si (2.51 Å) bonds per nm², for the two new faces together.", "Another cut of this face gives 2.57 J/m², as the mean of its two sides.", "Another cut of this face gives 2.54 J/m²."]}, "run_times": {"this_property": ["The learned potential PET-OMat, first guess at the structure, which DFT may not use (12 atoms): 7 s on 4 vCPUs (Intel Xeon).", "The learned potential PET-OMat, screening and relaxations of candidate slabs, 4 runs (at most 112 atoms): from 38 s (1 face) to 2.5 min (13 faces) on 16 vCPUs, summing to 4.7 min.", "r²SCAN relaxation in a fixed cell, 5 runs (cell with vacuum): from 41 s (36 atoms, 36 k-points, 5 steps) to 3.2 min (72 atoms, 18 k-points, 8 steps) on 16 vCPUs (AMD EPYC), summing to 6.7 min.", "r²SCAN single point, 6 runs: from 27 s (24 atoms, 585 k-points) to 2.4 min (72 atoms, 45 k-points, cell with vacuum) on 16 vCPUs (AMD EPYC), summing to 5.8 min.", "r²SCAN single point, 2 runs (12 atoms): 32 s (1,089 k-points) and 47 s (1,053 k-points) on 4 vCPUs.", "r²SCAN single point, 2 runs: 28 s (12 atoms, 1,155 k-points) and 29 s (24 atoms, 605 k-points) on 16 vCPUs.", "r²SCAN single point (36 atoms, 81 k-points, cell with vacuum): 4 s on one H100 GPU.", "r²SCAN relaxation in a fixed cell (36 atoms, 36 k-points, cell with vacuum, 6 steps): 37 s on 16 vCPUs (Intel Xeon).", "Together these used 5.1 vCPU-hours and 4 s of an H100.", "These runs were for 6 cuts of its faces together."]}}